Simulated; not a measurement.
{"formula": "La3PdAg2", "space_group": "Cmmm", "property": "orbital make-up of the electronic states", "method": {"name": "r²SCAN, with Löwdin's projections of the states", "program": "our DFT code", "known_error": "In our tests on 61 crystals, our DFT code and VASP agreed within 0.05 eV on a centre and 1 point on a share nine times in ten, but another choice of orbitals often changes a share by 10 to 60% of itself, and typically moves a centre by 0.1 eV, or by 0.3 for an early metal's d and 0.7 for a metal's p."}, "notes": ["Our DFT code projects the states on free atoms' orbitals, made orthogonal by Löwdin's method, and our own script averages over energy, so counts and shares are approximate.", "A shell's centre is the mean energy of the middle 80% of its filled states, over all its element's atoms, and its marks are the means around their 10% and 90% points. Its count includes its share of the bonds, so a formally empty shell has one too.", "Energies are from the Fermi level, and states are counted down to −12 eV, or −17 for La 5d. A shell may have gaps between its marks, so its centre is a mean and needn't be a level. Weight in a distant band can pull a mark far out, and the centre too.", "Densities of states are of both spins, and are converged to about 5%, except beside narrow peaks and in dips. Those at the Fermi level are averaged over about 0.1 eV, so beside a steep edge they take in its tail.", "The rest of the states lies in shells that aren't named, such as most elements' outer s, or in no orbital, as between the atoms. Most metals' empty p shells aren't projected on, so their neighbours' counts and shares take in part of that weight.", "The d shell of La is wide enough to take in part of the neighbours' states, so its weight in the filled states and at the Fermi level can be too high.", "The f shell of La is empty in the free atom, so its count is mixed in from other states, and its weight in the filled states and at the Fermi level depends much on the projection."], "structure": {"cell": {"a": 5.299, "b": 15.97, "c": 3.766}, "sites": [["La", "2a", 0, 0, 0], ["La", "4i", 0, 0.3469, 0], ["Pd", "2c", 0.5, 0, 0.5], ["Ag", "4j", 0, 0.1819, 0.5]], "relaxed_in": "r²SCAN", "starting_structure": "a calculated one from the Alexandria database"}, "values": {"filled_shells": {"La 5d": {"electrons_per_atom": 2.2, "centre_eV": -1.83, "lower_mark_eV": -4.5, "upper_mark_eV": -0.2}, "La 4f": {"electrons_per_atom": 0.2, "centre_eV": -1.7, "lower_mark_eV": -4.6, "upper_mark_eV": -0.1}, "Pd 4d": {"electrons_per_atom": 9.2, "centre_eV": -3.34, "lower_mark_eV": -3.7, "upper_mark_eV": -2.7}, "Ag 4d": {"electrons_per_atom": 9.7, "centre_eV": -5.03, "lower_mark_eV": -5.3, "upper_mark_eV": -4.6}}, "states_at_the_fermi_level_per_eV_per_atom": 0.86, "mean_states_per_eV_per_atom_in_ranges_from_the_fermi_level": {"−1.5 to 0 eV": 0.55, "−0.3 to 0 eV": 0.91, "0 to 0.3 eV": 0.84, "0 to 1.5 eV": 1.19}, "shares_at_the_fermi_level_percent": {"La 5d": 64, "La 4f": 8, "Pd 4d": 4, "Ag 4d": 3, "the rest": 22}, "states_at_the_fermi_level_per_eV_per_atom_of_its_element": {"La 5d": 1.09, "La 4f": 0.13, "Pd 4d": 0.19, "Ag 4d": 0.071}}, "ground_state": {"method": "r²SCAN", "program": "our DFT code", "energy_above_hull_meV_per_atom": 28, "magnetic_order": "none"}, "notes_on_the_results": {"notes": ["Within 1.5 eV of the Fermi level the density of states, per eV and atom and averaged over about 0.1 eV, is highest (2.29) at the upper end of that range. Within 1.5 eV of the Fermi level it is lowest (0.12) at the lower end of that range."]}, "run_times": {"this_property": ["Our DFT code, r²SCAN single point with density of states (6 atoms, 490 k-points, 2,873-point k-mesh for the density of states): 20 s on 16 vCPUs (AMD EPYC)."]}}